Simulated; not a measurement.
{"material": "amorphous Ho₀.₉Ta₀.₁O₁.₆ on 4H-SiC", "family": "amorphous insulators on GaN and silicon carbide", "design": {"channel": "4H-SiC", "host": "Ho", "guest": "Ta", "share": 0.1, "nitrogen": 0}, "what": "one periodic stack of partly crystallised Ho₀.₉Ta₀.₁O₁.₆ and 4H-SiC(0001), with two interfaces", "formula": "Ho31Ta3C120H24O66Si120", "method": "Quenched from the melt with the learned potential PET-MAD, and partly relaxed in r²SCAN (our DFT code) with the channel's inner planes held. The barriers use this stack's line-up, HSE06 edges for the channel, and dielectric-dependent PBE0 edges for the vibrating glass. The channel is two mirrored halves, whose backs are capped with hydrogen and face each other across a gap.", "check_against_measurements": {"summary": "Barriers for holes were compared with 18 photoemission values from three groups, mostly of simple oxides on GaN. A change of insulator within one group's values was 0.63 eV off, against 1.03 eV for predicting no change, but among the metal oxides alone it was hardly better than predicting no change. Barriers for electrons failed the same check (1.6 eV off, no better than no change), and oxynitrides, the interface's own dipole and the other properties are unchecked.", "properties": {"barrier for holes": {"bar": "missed, with an error in a change of 0.63 eV, where 0.5 was allowed and predicting no change gives 1.03", "least_change_taken_as_resolved": "0.65 eV"}}, "failed": {"barrier for electrons": "an error in a change of 1.63 eV, against a bar of 0.50 and 1.60 for predicting no change"}}, "known_limit": "Against 12 measured cases on GaN and SiC, ten of this method's conduction edges were within about 0.8 eV, as often high as low. MgO's was about 3 eV too low, and that of an oxide of Al and Ti 1.5 eV too high. So a change in the barrier for electrons between insulators was no better than predicting none. Where our DFT code holds a lanthanide's 4f shell in the core, it uses pslibrary's PAW files with an added f projector. That projector was set by agreement with VASP, so a repeat in VASP isn't wholly independent.", "caveats": ["The learned potential treated Ho as Y. DFT has Ho with its 4f shell in the core, so the edges leave out any 4f levels.", "By our own rule, a cell is partly crystallised if its cations' strongest Bragg peak is over half a perfect crystal's. Glassy ones have 0.15 to 0.4 of it, and some lie between.", "The hybrid's gaps of these glasses can miss those of real films by about 2 eV either way. Silica's is 9.9 eV against a measured 8.9 (Afanas'ev and Stesmans, 2000), and MgO's barriers on GaN are 2.3 eV for holes and 0.1 for electrons, against a measured 1.2 and 2.8 (Supardan and colleagues, 2019)."], "caution": "Some of these results are doubtful; see the notes after them.", "quench_ps": 13.8, "partly_crystallised": true, "strongest_bragg_peak_of_the_cations": 0.603, "barriers_ev": {"electrons": -0.381, "holes": 3.019}, "r2scan_gap_at_one_k_point_ev": 1.862, "largest_force_left_ev_angstrom": 0.124, "structure_from_learned_potential": {"lattice_angstrom": [[9.228, 5.328, 0.0], [-9.228, 5.328, 0.0], [0.0, 0.0, 44.99]], "sites_fractional": [["Si", 0.9893, 0.4904, 0.608], ["Si", 0.1712, 0.8282, 0.6098], ["Si", 0.0055, 0.9964, 0.609], ["Si", 0.1662, 0.3344, 0.609], ["Si", 0.3349, 0.6665, 0.6102], ["Si", 0.333, 0.1663, 0.6109], ["Si", 0.5041, 0.5003, 0.6103], ["Si", 0.6709, 0.833, 0.6105], ["Si", 0.5065, 0.0045, 0.6112], ["Si", 0.6637, 0.3355, 0.6087], ["Si", 0.8376, 0.6678, 0.6089], ["Si", 0.8376, 0.1642, 0.6069], ["C", 0.165, 0.6596, 0.5956], ["C", 0.3367, 0.0, 0.5968], ["C", 0.1674, 0.1669, 0.5956], ["C", 0.337, 0.501, 0.5962], ["C", 0.5031, 0.8346, 0.5967], ["C", 0.4969, 0.3328, 0.5952], ["C", 0.669, 0.6668, 0.596], ["C", 0.8362, 0.9958, 0.5951], ["C", 0.67, 0.1688, 0.5953], ["C", 0.8304, 0.5005, 0.5942], ["C", 0.0049, 0.8311, 0.595], ["C", 0.0009, 0.3315, 0.5938], ["Si", 0.1664, 0.6654, 0.5535], ["Si", 0.3342, 0.0003, 0.5541], ["Si", 0.1669, 0.1667, 0.5535], ["Si", 0.3343, 0.5003, 0.5537], ["Si", 0.5005, 0.8337, 0.554], ["Si", 0.499, 0.3333, 0.5534], ["Si", 0.6668, 0.6666, 0.5535], ["Si", 0.8336, 0.9987, 0.5531], ["Si", 0.6666, 0.1668, 0.5533], ["Si", 0.8327, 0.5004, 0.5528], ["Si", 0.001, 0.8328, 0.5532], ["Si", 0.0004, 0.3331, 0.5525], ["C", 0.1667, 0.5, 0.5393], ["C", 0.3333, 0.8333, 0.5393], ["C", 0.1667, 1.0, 0.5393], ["C", 0.3333, 0.3333, 0.5393], ["C", 0.5, 0.6667, 0.5393], ["C", 0.5, 0.1667, 0.5393], ["C", 0.6667, 0.5, 0.5393], ["C", 0.8333, 0.8333, 0.5393], ["C", 0.6667, 1.0, 0.5393], ["C", 0.8333, 0.3333, 0.5393], ["C", 0.0, 0.6667, 0.5393], ["C", 0.0, 0.1667, 0.5393], ["Si", 0.1667, 0.5, 0.4972], ["Si", 0.3333, 0.8333, 0.4972], ["Si", 0.1667, 1.0, 0.4972], ["Si", 0.3333, 0.3333, 0.4972], ["Si", 0.5, 0.6667, 0.4972], ["Si", 0.5, 0.1667, 0.4972], ["Si", 0.6667, 0.5, 0.4972], ["Si", 0.8333, 0.8333, 0.4972], ["Si", 0.6667, 1.0, 0.4972], ["Si", 0.8333, 0.3333, 0.4972], ["Si", 0.0, 0.6667, 0.4972], ["Si", 0.0, 0.1667, 0.4972], ["C", 0.1667, 0.6667, 0.4832], ["C", 0.3333, 0.0, 0.4832], ["C", 0.1667, 0.1667, 0.4832], ["C", 0.3333, 0.5, 0.4832], ["C", 0.5, 0.8333, 0.4832], ["C", 0.5, 0.3333, 0.4832], ["C", 0.6667, 0.6667, 0.4832], ["C", 0.8333, 0.0, 0.4832], ["C", 0.6667, 0.1667, 0.4832], ["C", 0.8333, 0.5, 0.4832], ["C", 0.0, 0.8333, 0.4832], ["C", 0.0, 0.3333, 0.4832], ["Si", 0.1667, 0.6667, 0.4412], ["Si", 0.3333, 0.0, 0.4412], ["Si", 0.1667, 0.1667, 0.4412], ["Si", 0.3333, 0.5, 0.4412], ["Si", 0.5, 0.8333, 0.4412], ["Si", 0.5, 0.3333, 0.4412], ["Si", 0.6667, 0.6667, 0.4412], ["Si", 0.8333, 0.0, 0.4412], ["Si", 0.6667, 0.1667, 0.4412], ["Si", 0.8333, 0.5, 0.4412], ["Si", 0.0, 0.8333, 0.4412], ["Si", 0.0, 0.3333, 0.4412], ["C", 1.0, 0.5, 0.4274], ["C", 0.1667, 0.8333, 0.4274], ["C", 0.0, 0.0, 0.4274], ["C", 0.1667, 0.3333, 0.4274], ["C", 0.3333, 0.6667, 0.4274], ["C", 0.3333, 0.1667, 0.4274], ["C", 0.5, 0.5, 0.4274], ["C", 0.6667, 0.8333, 0.4274], ["C", 0.5, 1.0, 0.4274], ["C", 0.6667, 0.3333, 0.4274], ["C", 0.8333, 0.6667, 0.4274], ["C", 0.8333, 0.1667, 0.4274], ["Si", 1.0, 0.5, 0.3853], ["Si", 0.1667, 0.8333, 0.3853], ["Si", 0.0, 0.0, 0.3853], ["Si", 0.1667, 0.3333, 0.3853], ["Si", 0.3333, 0.6667, 0.3853], ["Si", 0.3333, 0.1667, 0.3853], ["Si", 0.5, 0.5, 0.3853], ["Si", 0.6667, 0.8333, 0.3853], ["Si", 0.5, 1.0, 0.3853], ["Si", 0.6667, 0.3333, 0.3853], ["Si", 0.8333, 0.6667, 0.3853], ["Si", 0.8333, 0.1667, 0.3853], ["C", 0.1667, 0.6667, 0.3712], ["C", 0.3333, 0.0, 0.3712], ["C", 0.1667, 0.1667, 0.3712], ["C", 0.3333, 0.5, 0.3712], ["C", 0.5, 0.8333, 0.3712], ["C", 0.5, 0.3333, 0.3712], ["C", 0.6667, 0.6667, 0.3712], ["C", 0.8333, 0.0, 0.3712], ["C", 0.6667, 0.1667, 0.3712], ["C", 0.8333, 0.5, 0.3712], ["C", 0.0, 0.8333, 0.3712], ["C", 0.0, 0.3333, 0.3712], ["H", 0.1667, 0.6667, 0.3475], ["H", 0.3333, 0.0, 0.3475], ["H", 0.1667, 0.1667, 0.3475], ["H", 0.3333, 0.5, 0.3475], ["H", 0.5, 0.8333, 0.3475], ["H", 0.5, 0.3333, 0.3475], ["H", 0.6667, 0.6667, 0.3475], ["H", 0.8333, 0.0, 0.3475], ["H", 0.6667, 0.1667, 0.3475], ["H", 0.8333, 0.5, 0.3475], ["H", 0.0, 0.8333, 0.3475], ["H", 0.0, 0.3333, 0.3475], ["Si", 0.9997, 0.5048, 0.9991], ["Si", 0.1651, 0.8366, 0.999], ["Si", 0.9986, 0.0067, 0.0002], ["Si", 0.1631, 0.3407, 0.9994], ["Si", 0.3358, 0.674, 0.0006], ["Si", 0.3296, 0.1711, 0.0019], ["Si", 0.4987, 0.5046, 0.9983], ["Si", 0.6626, 0.8373, 0.0014], ["Si", 0.4981, 0.012, 0.0005], ["Si", 0.6707, 0.3425, 0.9994], ["Si", 0.8324, 0.6752, 0.0002], ["Si", 0.831, 0.1708, 0.9991], ["C", 0.1662, 0.6704, 0.0134], ["C", 0.3289, 0.0034, 0.0146], ["C", 0.1635, 0.173, 0.0141], ["C", 0.3331, 0.5047, 0.0134], ["C", 0.4988, 0.842, 0.0145], ["C", 0.5007, 0.3381, 0.0134], ["C", 0.6642, 0.67, 0.014], ["C", 0.8316, 0.0039, 0.0139], ["C", 0.6675, 0.1746, 0.0138], ["C", 0.8353, 0.5083, 0.0135], ["C", 1.0, 0.8396, 0.0136], ["C", 0.9968, 0.3379, 0.0139], ["Si", 0.1664, 0.6671, 0.0556], ["Si", 0.3324, 0.0001, 0.0561], ["Si", 0.1658, 0.1678, 0.056], ["Si", 0.3334, 0.5006, 0.0556], ["Si", 0.4997, 0.8349, 0.0561], ["Si", 0.5005, 0.3344, 0.0556], ["Si", 0.666, 0.6667, 0.0559], ["Si", 0.8333, 0.0008, 0.0559], ["Si", 0.6671, 0.1683, 0.0557], ["Si", 0.8338, 0.5012, 0.0557], ["Si", 0.0001, 0.8345, 0.0558], ["Si", 0.9994, 0.3342, 0.0557], ["C", 0.1667, 0.5, 0.0698], ["C", 0.3333, 0.8333, 0.0698], ["C", 0.1667, 1.0, 0.0698], ["C", 0.3333, 0.3333, 0.0698], ["C", 0.5, 0.6667, 0.0698], ["C", 0.5, 0.1667, 0.0698], ["C", 0.6667, 0.5, 0.0698], ["C", 0.8333, 0.8333, 0.0698], ["C", 0.6667, 1.0, 0.0698], ["C", 0.8333, 0.3333, 0.0698], ["C", 0.0, 0.6667, 0.0698], ["C", 0.0, 0.1667, 0.0698], ["Si", 0.1667, 0.5, 0.1119], ["Si", 0.3333, 0.8333, 0.1119], ["Si", 0.1667, 1.0, 0.1119], ["Si", 0.3333, 0.3333, 0.1119], ["Si", 0.5, 0.6667, 0.1119], ["Si", 0.5, 0.1667, 0.1119], ["Si", 0.6667, 0.5, 0.1119], ["Si", 0.8333, 0.8333, 0.1119], ["Si", 0.6667, 1.0, 0.1119], ["Si", 0.8333, 0.3333, 0.1119], ["Si", 0.0, 0.6667, 0.1119], ["Si", 0.0, 0.1667, 0.1119], ["C", 0.1667, 0.6667, 0.1259], ["C", 0.3333, 0.0, 0.1259], ["C", 0.1667, 0.1667, 0.1259], ["C", 0.3333, 0.5, 0.1259], ["C", 0.5, 0.8333, 0.1259], ["C", 0.5, 0.3333, 0.1259], ["C", 0.6667, 0.6667, 0.1259], ["C", 0.8333, 0.0, 0.1259], ["C", 0.6667, 0.1667, 0.1259], ["C", 0.8333, 0.5, 0.1259], ["C", 0.0, 0.8333, 0.1259], ["C", 0.0, 0.3333, 0.1259], ["Si", 0.1667, 0.6667, 0.1679], ["Si", 0.3333, 0.0, 0.1679], ["Si", 0.1667, 0.1667, 0.1679], ["Si", 0.3333, 0.5, 0.1679], ["Si", 0.5, 0.8333, 0.1679], ["Si", 0.5, 0.3333, 0.1679], ["Si", 0.6667, 0.6667, 0.1679], ["Si", 0.8333, 0.0, 0.1679], ["Si", 0.6667, 0.1667, 0.1679], ["Si", 0.8333, 0.5, 0.1679], ["Si", 0.0, 0.8333, 0.1679], ["Si", 0.0, 0.3333, 0.1679], ["C", 1.0, 0.5, 0.1818], ["C", 0.1667, 0.8333, 0.1818], ["C", 0.0, 0.0, 0.1818], ["C", 0.1667, 0.3333, 0.1818], ["C", 0.3333, 0.6667, 0.1818], ["C", 0.3333, 0.1667, 0.1818], ["C", 0.5, 0.5, 0.1818], ["C", 0.6667, 0.8333, 0.1818], ["C", 0.5, 1.0, 0.1818], ["C", 0.6667, 0.3333, 0.1818], ["C", 0.8333, 0.6667, 0.1818], ["C", 0.8333, 0.1667, 0.1818], ["Si", 1.0, 0.5, 0.2239], ["Si", 0.1667, 0.8333, 0.2239], ["Si", 0.0, 0.0, 0.2239], ["Si", 0.1667, 0.3333, 0.2239], ["Si", 0.3333, 0.6667, 0.2239], ["Si", 0.3333, 0.1667, 0.2239], ["Si", 0.5, 0.5, 0.2239], ["Si", 0.6667, 0.8333, 0.2239], ["Si", 0.5, 1.0, 0.2239], ["Si", 0.6667, 0.3333, 0.2239], ["Si", 0.8333, 0.6667, 0.2239], ["Si", 0.8333, 0.1667, 0.2239], ["C", 0.1667, 0.6667, 0.2379], ["C", 0.3333, 0.0, 0.2379], ["C", 0.1667, 0.1667, 0.2379], ["C", 0.3333, 0.5, 0.2379], ["C", 0.5, 0.8333, 0.2379], ["C", 0.5, 0.3333, 0.2379], ["C", 0.6667, 0.6667, 0.2379], ["C", 0.8333, 0.0, 0.2379], ["C", 0.6667, 0.1667, 0.2379], ["C", 0.8333, 0.5, 0.2379], ["C", 0.0, 0.8333, 0.2379], ["C", 0.0, 0.3333, 0.2379], ["H", 0.1667, 0.6667, 0.2617], ["H", 0.3333, 0.0, 0.2617], ["H", 0.1667, 0.1667, 0.2617], ["H", 0.3333, 0.5, 0.2617], ["H", 0.5, 0.8333, 0.2617], ["H", 0.5, 0.3333, 0.2617], ["H", 0.6667, 0.6667, 0.2617], ["H", 0.8333, 0.0, 0.2617], ["H", 0.6667, 0.1667, 0.2617], ["H", 0.8333, 0.5, 0.2617], ["H", 0.0, 0.8333, 0.2617], ["H", 0.0, 0.3333, 0.2617], ["Ho", 0.1857, 0.5445, 0.9322], ["O", 0.4107, 0.6013, 0.795], ["O", 0.4066, 0.3812, 0.8536], ["Ta", 0.2041, 0.7392, 0.871], ["O", 0.0521, 0.7632, 0.85], ["Ho", 0.7347, 0.046, 0.8656], ["Ho", 0.8545, 0.4098, 0.8655], ["O", 0.9325, 0.3379, 0.7023], ["O", 0.831, 0.1662, 0.9632], ["O", 0.0923, 0.5084, 0.7559], ["O", 0.0319, 0.5866, 0.8977], ["O", 0.3265, 0.1743, 0.6469], ["O", 0.5198, 0.5084, 0.648], ["Ho", 0.1882, 0.7555, 0.7424], ["O", 0.0011, 0.5107, 0.962], ["O", 0.146, 0.3096, 0.8126], ["Ho", 0.9458, 0.8924, 0.8621], ["O", 0.7072, 0.4981, 0.7003], ["Ho", 0.1815, 0.0079, 0.9347], ["O", 0.1747, 0.8134, 0.6456], ["Ho", 0.8113, 0.8493, 0.9334], ["O", 0.5291, 0.0151, 0.6477], ["O", 0.6311, 0.0053, 0.7995], ["O", 0.6972, 0.0298, 0.6992], ["O", 0.1509, 0.3479, 0.9634], ["Ho", 0.2437, 0.9698, 0.8136], ["O", 0.6969, 0.9474, 0.9085], ["O", 0.6629, 0.411, 0.8978], ["O", 0.8205, 0.7121, 0.8988], ["O", 0.9992, 0.0117, 0.9628], ["Ho", 0.8913, 0.0365, 0.6763], ["Ho", 0.7397, 0.2396, 0.6698], ["O", 0.4992, 0.499, 0.9622], ["O", 0.7328, 0.5195, 0.8353], ["O", 0.6941, 0.7966, 0.8502], ["O", 0.8457, 0.8127, 0.6973], ["O", 0.833, 0.6878, 0.9634], ["O", 0.0586, 0.6498, 0.7028], ["Ho", 0.5067, 0.8779, 0.9376], ["Ho", 0.4361, 0.6117, 0.7396], ["O", 0.6838, 0.3624, 0.9627], ["Ho", 0.678, 0.232, 0.8026], ["O", 0.838, 0.6736, 0.6461], ["Ho", 0.8531, 0.5472, 0.9319], ["Ho", 0.9851, 0.1981, 0.9298], ["O", 0.1155, 0.9021, 0.7287], ["O", 0.1919, 0.1135, 0.7851], ["O", 0.3595, 0.1464, 0.9063], ["Ho", 0.6546, 0.0102, 0.7465], ["O", 0.9393, 0.881, 0.8031], ["Ho", 0.1586, 0.2743, 0.8644], ["Ho", 0.9234, 0.6452, 0.8068], ["O", 0.3464, 0.684, 0.9641], ["Ho", 0.4505, 0.1926, 0.8631], ["O", 0.0112, 0.9842, 0.6452], ["Ho", 0.3658, 0.3449, 0.7984], ["Ho", 0.0608, 0.8453, 0.6798], ["Ho", 0.507, 0.8376, 0.6765], ["Ta", 0.0219, 0.0961, 0.8014], ["Ho", 0.865, 0.4619, 0.731], ["O", 0.2609, 0.4815, 0.7044], ["O", 0.9223, 0.4342, 0.8173], ["O", 0.3159, 0.7636, 0.9061], ["O", 0.6518, 0.8325, 0.9651], ["O", 0.0949, 0.1607, 0.7008], ["O", 0.8457, 0.1571, 0.6432], ["O", 0.2183, 0.602, 0.8498], ["O", 0.9259, 0.0809, 0.8396], ["O", 0.9298, 0.0997, 0.766], ["Ho", 0.0983, 0.3117, 0.7337], ["O", 0.4217, 0.8222, 0.7304], ["O", 0.6787, 0.8311, 0.6478], ["Ta", 0.6873, 0.6281, 0.6764], ["O", 0.883, 0.6423, 0.76], ["O", 0.9532, 0.4573, 0.6433], ["O", 0.671, 0.807, 0.7581], ["O", 0.3402, 0.93, 0.8556], ["O", 0.3201, 0.1708, 0.9655], ["Ho", 0.4958, 0.3256, 0.9372], ["O", 0.6618, 0.1997, 0.8532], ["O", 0.6539, 0.3396, 0.6442], ["O", 0.4939, 0.0272, 0.9646], ["O", 0.336, 0.6703, 0.6471], ["O", 0.1694, 0.7533, 0.7932], ["O", 0.1613, 0.8374, 0.9627], ["O", 0.3253, 0.3842, 0.7538], ["O", 0.1649, 0.3481, 0.6454], ["Ho", 0.6143, 0.7958, 0.8049], ["O", 0.7151, 0.2458, 0.7549], ["Ho", 0.1666, 0.5322, 0.802], ["Ho", 0.1273, 0.528, 0.6733], ["Ho", 0.2974, 0.3147, 0.6758], ["O", 0.5572, 0.6669, 0.6981], ["O", 0.012, 0.0238, 0.9039], ["O", 0.9096, 0.25, 0.8847], ["Ho", 0.9031, 0.8471, 0.7463], ["Ho", 0.6272, 0.57, 0.8682], ["O", 0.1877, 0.3746, 0.9062], ["O", 0.1713, 0.0807, 0.8455], ["O", 0.4553, 0.1909, 0.8106]]}, "structure_after_r2scan": {"lattice_angstrom": [[9.228, 5.328, 0.0], [-9.228, 5.328, 0.0], [0.0, 0.0, 44.99]], "sites_fractional": [["Si", 0.9896, 0.489, 0.6082], ["Si", 0.1707, 0.8276, 0.61], ["Si", 0.0043, 0.9938, 0.6093], ["Si", 0.1657, 0.3321, 0.6088], ["Si", 0.3325, 0.6634, 0.6104], ["Si", 0.3328, 0.1644, 0.6107], ["Si", 0.5034, 0.4974, 0.6101], ["Si", 0.6695, 0.8303, 0.6104], ["Si", 0.5057, 0.0018, 0.6112], ["Si", 0.6639, 0.3327, 0.6088], ["Si", 0.8365, 0.6651, 0.609], ["Si", 0.8377, 0.1619, 0.6072], ["C", 0.1644, 0.6588, 0.5959], ["C", 0.3365, 0.9985, 0.5968], ["C", 0.1665, 0.1646, 0.5958], ["C", 0.3364, 0.4989, 0.5964], ["C", 0.5015, 0.8317, 0.597], ["C", 0.4976, 0.3307, 0.5952], ["C", 0.6684, 0.6647, 0.5961], ["C", 0.8354, 0.9938, 0.5953], ["C", 0.67, 0.1663, 0.5955], ["C", 0.8303, 0.4985, 0.5945], ["C", 0.0038, 0.8291, 0.5953], ["C", 0.0006, 0.3297, 0.5939], ["Si", 0.1662, 0.6651, 0.5536], ["Si", 0.3342, 1.0, 0.5541], ["Si", 0.1665, 0.1663, 0.5536], ["Si", 0.3341, 0.4999, 0.5537], ["Si", 0.5002, 0.8332, 0.554], ["Si", 0.4991, 0.3329, 0.5534], ["Si", 0.6667, 0.6662, 0.5535], ["Si", 0.8336, 0.9985, 0.5532], ["Si", 0.6668, 0.1665, 0.5534], ["Si", 0.8327, 0.5001, 0.5529], ["Si", 0.0008, 0.8324, 0.5533], ["Si", 0.0003, 0.3328, 0.5526], ["C", 0.1667, 0.5, 0.5393], ["C", 0.3333, 0.8333, 0.5393], ["C", 0.1667, 1.0, 0.5393], ["C", 0.3333, 0.3333, 0.5393], ["C", 0.5, 0.6667, 0.5393], ["C", 0.5, 0.1667, 0.5393], ["C", 0.6667, 0.5, 0.5393], ["C", 0.8333, 0.8333, 0.5393], ["C", 0.6667, 1.0, 0.5393], ["C", 0.8333, 0.3333, 0.5393], ["C", 0.0, 0.6667, 0.5393], ["C", 0.0, 0.1667, 0.5393], ["Si", 0.1667, 0.5, 0.4972], ["Si", 0.3333, 0.8333, 0.4972], ["Si", 0.1667, 1.0, 0.4972], ["Si", 0.3333, 0.3333, 0.4972], ["Si", 0.5, 0.6667, 0.4972], ["Si", 0.5, 0.1667, 0.4972], ["Si", 0.6667, 0.5, 0.4972], ["Si", 0.8333, 0.8333, 0.4972], ["Si", 0.6667, 1.0, 0.4972], ["Si", 0.8333, 0.3333, 0.4972], ["Si", 0.0, 0.6667, 0.4972], ["Si", 0.0, 0.1667, 0.4972], ["C", 0.1667, 0.6667, 0.4832], ["C", 0.3333, 0.0, 0.4832], ["C", 0.1667, 0.1667, 0.4832], ["C", 0.3333, 0.5, 0.4832], ["C", 0.5, 0.8333, 0.4832], ["C", 0.5, 0.3333, 0.4832], ["C", 0.6667, 0.6667, 0.4832], ["C", 0.8333, 0.0, 0.4832], ["C", 0.6667, 0.1667, 0.4832], ["C", 0.8333, 0.5, 0.4832], ["C", 0.0, 0.8333, 0.4832], ["C", 0.0, 0.3333, 0.4832], ["Si", 0.1667, 0.6667, 0.4412], ["Si", 0.3333, 0.0, 0.4412], ["Si", 0.1667, 0.1667, 0.4412], ["Si", 0.3333, 0.5, 0.4412], ["Si", 0.5, 0.8333, 0.4412], ["Si", 0.5, 0.3333, 0.4412], ["Si", 0.6667, 0.6667, 0.4412], ["Si", 0.8333, 0.0, 0.4412], ["Si", 0.6667, 0.1667, 0.4412], ["Si", 0.8333, 0.5, 0.4412], ["Si", 0.0, 0.8333, 0.4412], ["Si", 0.0, 0.3333, 0.4412], ["C", 1.0, 0.5, 0.4274], ["C", 0.1667, 0.8333, 0.4274], ["C", 0.0, 0.0, 0.4274], ["C", 0.1667, 0.3333, 0.4274], ["C", 0.3333, 0.6667, 0.4274], ["C", 0.3333, 0.1667, 0.4274], ["C", 0.5, 0.5, 0.4274], ["C", 0.6667, 0.8333, 0.4274], ["C", 0.5, 1.0, 0.4274], ["C", 0.6667, 0.3333, 0.4274], ["C", 0.8333, 0.6667, 0.4274], ["C", 0.8333, 0.1667, 0.4274], ["Si", 1.0, 0.5, 0.3853], ["Si", 0.1667, 0.8333, 0.3853], ["Si", 0.0, 0.0, 0.3853], ["Si", 0.1667, 0.3333, 0.3853], ["Si", 0.3333, 0.6667, 0.3853], ["Si", 0.3333, 0.1667, 0.3853], ["Si", 0.5, 0.5, 0.3853], ["Si", 0.6667, 0.8333, 0.3853], ["Si", 0.5, 1.0, 0.3853], ["Si", 0.6667, 0.3333, 0.3853], ["Si", 0.8333, 0.6667, 0.3853], ["Si", 0.8333, 0.1667, 0.3853], ["C", 0.1667, 0.6667, 0.3712], ["C", 0.3333, 0.0, 0.3712], ["C", 0.1667, 0.1667, 0.3712], ["C", 0.3333, 0.5, 0.3712], ["C", 0.5, 0.8333, 0.3712], ["C", 0.5, 0.3333, 0.3712], ["C", 0.6667, 0.6667, 0.3712], ["C", 0.8333, 0.0, 0.3712], ["C", 0.6667, 0.1667, 0.3712], ["C", 0.8333, 0.5, 0.3712], ["C", 0.0, 0.8333, 0.3712], ["C", 0.0, 0.3333, 0.3712], ["H", 0.1667, 0.6667, 0.3475], ["H", 0.3333, 0.0, 0.3475], ["H", 0.1667, 0.1667, 0.3475], ["H", 0.3333, 0.5, 0.3475], ["H", 0.5, 0.8333, 0.3475], ["H", 0.5, 0.3333, 0.3475], ["H", 0.6667, 0.6667, 0.3475], ["H", 0.8333, 0.0, 0.3475], ["H", 0.6667, 0.1667, 0.3475], ["H", 0.8333, 0.5, 0.3475], ["H", 0.0, 0.8333, 0.3475], ["H", 0.0, 0.3333, 0.3475], ["Si", 0.9993, 0.5021, 0.999], ["Si", 0.1653, 0.8342, 0.9987], ["Si", 0.9983, 0.004, 0.9999], ["Si", 0.1627, 0.338, 0.9993], ["Si", 0.3351, 0.6706, 0.0005], ["Si", 0.3292, 0.1681, 0.0016], ["Si", 0.4981, 0.5015, 0.9979], ["Si", 0.6627, 0.8345, 0.0012], ["Si", 0.4981, 0.0087, 0.9999], ["Si", 0.6699, 0.3392, 0.9992], ["Si", 0.8323, 0.6725, 0.9999], ["Si", 0.8307, 0.1681, 0.9986], ["C", 0.166, 0.6682, 0.0131], ["C", 0.3295, 0.0013, 0.0142], ["C", 0.1635, 0.1707, 0.0137], ["C", 0.333, 0.5021, 0.0132], ["C", 0.4988, 0.8392, 0.014], ["C", 0.5001, 0.3355, 0.013], ["C", 0.6639, 0.6673, 0.0136], ["C", 0.8315, 0.0016, 0.0136], ["C", 0.6672, 0.1719, 0.0133], ["C", 0.8347, 0.5058, 0.0131], ["C", 0.9999, 0.8373, 0.0133], ["C", 0.9964, 0.3354, 0.0136], ["Si", 0.1663, 0.6667, 0.0555], ["Si", 0.3324, 0.9997, 0.056], ["Si", 0.1656, 0.1673, 0.0559], ["Si", 0.3333, 0.5001, 0.0555], ["Si", 0.4997, 0.8345, 0.056], ["Si", 0.5003, 0.3338, 0.0555], ["Si", 0.6659, 0.6662, 0.0557], ["Si", 0.8332, 0.0004, 0.0557], ["Si", 0.667, 0.1678, 0.0555], ["Si", 0.8337, 0.5008, 0.0556], ["Si", 0.0001, 0.8341, 0.0556], ["Si", 0.9991, 0.3338, 0.0555], ["C", 0.1667, 0.5, 0.0698], ["C", 0.3333, 0.8333, 0.0698], ["C", 0.1667, 1.0, 0.0698], ["C", 0.3333, 0.3333, 0.0698], ["C", 0.5, 0.6667, 0.0698], ["C", 0.5, 0.1667, 0.0698], ["C", 0.6667, 0.5, 0.0698], ["C", 0.8333, 0.8333, 0.0698], ["C", 0.6667, 1.0, 0.0698], ["C", 0.8333, 0.3333, 0.0698], ["C", 0.0, 0.6667, 0.0698], ["C", 0.0, 0.1667, 0.0698], ["Si", 0.1667, 0.5, 0.1119], ["Si", 0.3333, 0.8333, 0.1119], ["Si", 0.1667, 1.0, 0.1119], ["Si", 0.3333, 0.3333, 0.1119], ["Si", 0.5, 0.6667, 0.1119], ["Si", 0.5, 0.1667, 0.1119], ["Si", 0.6667, 0.5, 0.1119], ["Si", 0.8333, 0.8333, 0.1119], ["Si", 0.6667, 1.0, 0.1119], ["Si", 0.8333, 0.3333, 0.1119], ["Si", 0.0, 0.6667, 0.1119], ["Si", 0.0, 0.1667, 0.1119], ["C", 0.1667, 0.6667, 0.1259], ["C", 0.3333, 0.0, 0.1259], ["C", 0.1667, 0.1667, 0.1259], ["C", 0.3333, 0.5, 0.1259], ["C", 0.5, 0.8333, 0.1259], ["C", 0.5, 0.3333, 0.1259], ["C", 0.6667, 0.6667, 0.1259], ["C", 0.8333, 0.0, 0.1259], ["C", 0.6667, 0.1667, 0.1259], ["C", 0.8333, 0.5, 0.1259], ["C", 0.0, 0.8333, 0.1259], ["C", 0.0, 0.3333, 0.1259], ["Si", 0.1667, 0.6667, 0.1679], ["Si", 0.3333, 0.0, 0.1679], ["Si", 0.1667, 0.1667, 0.1679], ["Si", 0.3333, 0.5, 0.1679], ["Si", 0.5, 0.8333, 0.1679], ["Si", 0.5, 0.3333, 0.1679], ["Si", 0.6667, 0.6667, 0.1679], ["Si", 0.8333, 0.0, 0.1679], ["Si", 0.6667, 0.1667, 0.1679], ["Si", 0.8333, 0.5, 0.1679], ["Si", 0.0, 0.8333, 0.1679], ["Si", 0.0, 0.3333, 0.1679], ["C", 1.0, 0.5, 0.1818], ["C", 0.1667, 0.8333, 0.1818], ["C", 0.0, 0.0, 0.1818], ["C", 0.1667, 0.3333, 0.1818], ["C", 0.3333, 0.6667, 0.1818], ["C", 0.3333, 0.1667, 0.1818], ["C", 0.5, 0.5, 0.1818], ["C", 0.6667, 0.8333, 0.1818], ["C", 0.5, 1.0, 0.1818], ["C", 0.6667, 0.3333, 0.1818], ["C", 0.8333, 0.6667, 0.1818], ["C", 0.8333, 0.1667, 0.1818], ["Si", 1.0, 0.5, 0.2239], ["Si", 0.1667, 0.8333, 0.2239], ["Si", 0.0, 0.0, 0.2239], ["Si", 0.1667, 0.3333, 0.2239], ["Si", 0.3333, 0.6667, 0.2239], ["Si", 0.3333, 0.1667, 0.2239], ["Si", 0.5, 0.5, 0.2239], ["Si", 0.6667, 0.8333, 0.2239], ["Si", 0.5, 1.0, 0.2239], ["Si", 0.6667, 0.3333, 0.2239], ["Si", 0.8333, 0.6667, 0.2239], ["Si", 0.8333, 0.1667, 0.2239], ["C", 0.1667, 0.6667, 0.2379], ["C", 0.3333, 0.0, 0.2379], ["C", 0.1667, 0.1667, 0.2379], ["C", 0.3333, 0.5, 0.2379], ["C", 0.5, 0.8333, 0.2379], ["C", 0.5, 0.3333, 0.2379], ["C", 0.6667, 0.6667, 0.2379], ["C", 0.8333, 0.0, 0.2379], ["C", 0.6667, 0.1667, 0.2379], ["C", 0.8333, 0.5, 0.2379], ["C", 0.0, 0.8333, 0.2379], ["C", 0.0, 0.3333, 0.2379], ["H", 0.1667, 0.6667, 0.2617], ["H", 0.3333, 0.0, 0.2617], ["H", 0.1667, 0.1667, 0.2617], ["H", 0.3333, 0.5, 0.2617], ["H", 0.5, 0.8333, 0.2617], ["H", 0.5, 0.3333, 0.2617], ["H", 0.6667, 0.6667, 0.2617], ["H", 0.8333, 0.0, 0.2617], ["H", 0.6667, 0.1667, 0.2617], ["H", 0.8333, 0.5, 0.2617], ["H", 0.0, 0.8333, 0.2617], ["H", 0.0, 0.3333, 0.2617], ["Ho", 0.1843, 0.5353, 0.9329], ["O", 0.4035, 0.5932, 0.7947], ["O", 0.4045, 0.3645, 0.8532], ["Ta", 0.2017, 0.7252, 0.8715], ["O", 0.0513, 0.7521, 0.8499], ["Ho", 0.7383, 0.0387, 0.8665], ["Ho", 0.8516, 0.398, 0.8654], ["O", 0.9302, 0.3268, 0.7022], ["O", 0.8319, 0.1618, 0.9626], ["O", 0.0827, 0.4941, 0.7558], ["O", 0.0291, 0.5754, 0.8975], ["O", 0.3265, 0.1725, 0.6466], ["O", 0.5179, 0.5031, 0.6481], ["Ho", 0.1803, 0.7405, 0.7425], ["O", 0.0004, 0.506, 0.9616], ["O", 0.144, 0.2941, 0.8142], ["Ho", 0.9389, 0.874, 0.8622], ["O", 0.7055, 0.4902, 0.7008], ["Ho", 0.1802, 0.003, 0.935], ["O", 0.1742, 0.8154, 0.6459], ["Ho", 0.8109, 0.8423, 0.9334], ["O", 0.5298, 0.0099, 0.6478], ["O", 0.6215, 0.9908, 0.7991], ["O", 0.6915, 0.0184, 0.6996], ["O", 0.1504, 0.3436, 0.9631], ["Ho", 0.2384, 0.9522, 0.8148], ["O", 0.6899, 0.9287, 0.9076], ["O", 0.6626, 0.3989, 0.8976], ["O", 0.8168, 0.7008, 0.899], ["O", 0.9991, 0.0082, 0.962], ["Ho", 0.8865, 0.0271, 0.6766], ["Ho", 0.7365, 0.2301, 0.6697], ["O", 0.4982, 0.4928, 0.9615], ["O", 0.7367, 0.5058, 0.8367], ["O", 0.6955, 0.774, 0.8483], ["O", 0.8393, 0.8033, 0.6979], ["O", 0.8338, 0.6834, 0.9628], ["O", 0.0532, 0.6355, 0.703], ["Ho", 0.5045, 0.8674, 0.9378], ["Ho", 0.428, 0.6003, 0.7397], ["O", 0.6818, 0.3575, 0.9622], ["Ho", 0.6739, 0.2149, 0.8029], ["O", 0.8353, 0.6686, 0.6466], ["Ho", 0.8501, 0.5386, 0.9324], ["Ho", 0.9883, 0.1915, 0.9305], ["O", 0.1056, 0.8844, 0.7287], ["O", 0.1983, 0.1035, 0.7864], ["O", 0.354, 0.143, 0.9057], ["Ho", 0.644, 0.9923, 0.7464], ["O", 0.9511, 0.867, 0.8029], ["Ho", 0.155, 0.2532, 0.8656], ["Ho", 0.9241, 0.6304, 0.8072], ["O", 0.3449, 0.6774, 0.9638], ["Ho", 0.451, 0.1802, 0.8632], ["O", 0.0063, 0.9777, 0.6457], ["Ho", 0.3601, 0.3281, 0.7994], ["Ho", 0.0491, 0.8273, 0.6797], ["Ho", 0.5055, 0.8293, 0.6755], ["Ta", 0.0242, 0.0795, 0.8022], ["Ho", 0.8632, 0.4479, 0.7315], ["O", 0.2565, 0.4682, 0.7053], ["O", 0.9213, 0.4199, 0.8177], ["O", 0.3172, 0.7467, 0.9057], ["O", 0.6531, 0.8288, 0.9647], ["O", 0.091, 0.1532, 0.7003], ["O", 0.846, 0.1526, 0.6437], ["O", 0.2188, 0.5955, 0.8485], ["O", 0.9179, 0.0598, 0.8392], ["O", 0.9333, 0.0823, 0.7665], ["Ho", 0.0939, 0.2988, 0.7339], ["O", 0.413, 0.8074, 0.7312], ["O", 0.6756, 0.8268, 0.6479], ["Ta", 0.6821, 0.6173, 0.6768], ["O", 0.8751, 0.6254, 0.7606], ["O", 0.9553, 0.4559, 0.6435], ["O", 0.6653, 0.7943, 0.7589], ["O", 0.3362, 0.9197, 0.8565], ["O", 0.3193, 0.1652, 0.965], ["Ho", 0.4937, 0.3187, 0.9372], ["O", 0.6618, 0.1869, 0.8537], ["O", 0.6549, 0.3336, 0.6445], ["O", 0.494, 0.0199, 0.9638], ["O", 0.3306, 0.664, 0.6474], ["O", 0.1647, 0.7367, 0.7931], ["O", 0.1619, 0.8347, 0.9623], ["O", 0.3115, 0.374, 0.7559], ["O", 0.1643, 0.3448, 0.6455], ["Ho", 0.6041, 0.783, 0.8052], ["O", 0.7132, 0.2304, 0.7553], ["Ho", 0.1628, 0.5151, 0.8017], ["Ho", 0.1239, 0.5149, 0.6738], ["Ho", 0.2905, 0.3049, 0.6754], ["O", 0.551, 0.6555, 0.6986], ["O", 0.0085, 0.016, 0.9029], ["O", 0.91, 0.2381, 0.8847], ["Ho", 0.8961, 0.83, 0.7468], ["Ho", 0.6255, 0.5547, 0.8682], ["O", 0.1863, 0.3659, 0.9059], ["O", 0.1629, 0.0624, 0.8453], ["O", 0.4539, 0.1755, 0.8115]]}, "definitions": "The barrier for holes is the channel's valence edge less the insulator's, and that for electrons is the insulator's conduction edge less the channel's. By our own rule, the glass's valence edge passes over one filled level for every 20 anions, which in oxides usually puts it 0.2 to 0.7 eV under the highest, and with nitrogen can put it further. Its conduction edge passes over up to as many empty levels that are spread over fewer than ten atoms.", "notes_on_the_results": {"caveats": ["Half or more of this design's stacks partly crystallised, so its mean barriers aren't those of a wholly amorphous insulator."]}, "run_times": ["r²SCAN and HSE06 on the channel's crystal in our DFT code (8 atoms): 8 s on 16 vCPUs (Intel Xeon).", "melt, quench and vibrations of the glass with PET-MAD, 6 runs (99 atoms): 1,406 to 3,308 s each on 4 vCPUs (AMD EPYC).", "r²SCAN relaxation of the glass in our DFT code, 6 runs (99 atoms): 141 to 922 s each on 16 vCPUs (Intel Xeon).", "levels of the glass in our DFT code, once with HSE06 and twice with dielectric-dependent PBE0, 6 runs (99 atoms): 280 to 731 s each on 16 vCPUs (Intel Xeon).", "melt and quench of the insulator on the channel with PET-MAD, 10 runs (268 atoms): 1,017 to 1,616 s each on 16 vCPUs (AMD EPYC).", "r²SCAN relaxation of the stack in our DFT code, 10 runs (364 atoms): 247 to 545 s each on 16 vCPUs (Intel Xeon)."]}